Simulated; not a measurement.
{"series": "Guests on sites of Pt at the intrinsic stacking fault on (1 1 1) in fcc Pt", "what_changes": "the guest", "about": "These values are gathered from the members' own records, and the series may have further members that aren't given here. A pair of members is compared in the methods that have both. The methods disagree on it if two put it in opposite orders, each by more than any stated margin, and it's otherwise too close to tell if one is within that margin. Signs are counted likewise. A percentage is null where the mean size is within the margin. Agreement between methods doesn't show that they're right.", "quantities": [{"quantity": "the segregation energy on the site nearest the fault's middle, in eV", "methods_and_checks": [{"for": ["a vacancy of Pt"], "about": "Each energy is against a site far from the fault, and is negative where the fault binds the guest. r²SCAN relaxed a member in the DFT code, with plane waves and PAW, and any other functional is a single point on that structure, scaled to its own volume but for HSE06 and TASK. These segregation energies haven't been checked against measurements."}, {"for": ["Li on a site of Pt", "Be on a site of Pt", "Mg on a site of Pt", "Al on a site of Pt", "Si on a site of Pt", "P on a site of Pt", "S on a site of Pt", "Ca on a site of Pt", "Sc on a site of Pt", "Ti on a site of Pt", "V on a site of Pt", "Cr on a site of Pt", "Mn on a site of Pt", "Fe on a site of Pt", "Co on a site of Pt", "Ni on a site of Pt", "Cu on a site of Pt", "Zn on a site of Pt", "Ga on a site of Pt", "Ge on a site of Pt", "As on a site of Pt", "Se on a site of Pt", "Y on a site of Pt", "Zr on a site of Pt", "Nb on a site of Pt", "Mo on a site of Pt", "Ru on a site of Pt", "Rh on a site of Pt", "Pd on a site of Pt", "Ag on a site of Pt", "Cd on a site of Pt", "In on a site of Pt", "Sn on a site of Pt", "Sb on a site of Pt", "Te on a site of Pt", "La on a site of Pt", "Hf on a site of Pt", "Ta on a site of Pt", "W on a site of Pt", "Re on a site of Pt", "Os on a site of Pt", "Ir on a site of Pt", "Au on a site of Pt", "Pb on a site of Pt", "Bi on a site of Pt"], "about": "Each energy is against a site far from the fault, and is negative where the fault binds the guest. r²SCAN relaxed a member in the DFT code, with plane waves and PAW, and any other functional is a single point on that structure, scaled to its own volume but for HSE06 and TASK. No segregation energy has been checked directly. The changes that they imply in an intrinsic fault's energy missed their check against four measured alloys of Cu and Ag, with 5 to 10% of solute: all fell, as measured, but the median error was 75% (8 mJ/m²), and the three of Cu fell too far."}], "members": [{"member": "a vacancy of Pt", "r2SCAN": 0.113, "PBEsol": 0.082, "RPBE": 0.075}, {"member": "Li on a site of Pt", "r2SCAN": 0.054, "PBEsol": 0.026, "RPBE": 0.025}, {"member": "Be on a site of Pt", "note": "The lowest form found isn't the same at every site, so a lower one may have been missed at some.", "r2SCAN": 0.091, "PBEsol": 0.068, "RPBE": 0.064}, {"member": "Mg on a site of Pt", "r2SCAN": -0.016, "PBEsol": -0.042, "RPBE": -0.035}, {"member": "Al on a site of Pt", "r2SCAN": 0.023, "PBEsol": -0.003, "RPBE": 0.008}, {"member": "Si on a site of Pt", "note": "The lowest form found isn't the same at every site, so a lower one may have been missed at some.", "r2SCAN": -0.099, "PBEsol": 0.144, "RPBE": -0.058}, {"member": "P on a site of Pt", "note": "The guest lies 0.67 Å off its site at the reference, and not every direction was tried at each site. "}, {"member": "S on a site of Pt", "note": "The guest lies 0.76 Å off its site at the reference, and not every direction was tried at each site. "}, {"member": "Ca on a site of Pt", "r2SCAN": -0.222, "RPBE": -0.211}, {"member": "Sc on a site of Pt", "r2SCAN": -0.085, "PBEsol": -0.095, "RPBE": -0.087}, {"member": "Ti on a site of Pt", "r2SCAN": -0.009, "PBEsol": -0.031, "RPBE": -0.021}, {"member": "V on a site of Pt", "note": "In PBEsol the largest moments at the main sites are 0, 0, 0 and 0 μB, unlike r²SCAN's, so its energies are of another magnetic state. In RPBE the largest moments at the main sites are 0, 0, 0 and 0 μB, unlike r²SCAN's, so its energies are of another magnetic state.", "r2SCAN": 0.013, "PBEsol": -0.005, "RPBE": -0.003}, {"member": "Cr on a site of Pt", "r2SCAN": 0.04, "PBEsol": 0.046, "RPBE": 0.04}, {"member": "Mn on a site of Pt", "r2SCAN": 0.012, "PBEsol": 0.011, "RPBE": 0.003}, {"member": "Fe on a site of Pt", "note": "r²SCAN magnetised the whole cell, though the host isn't a magnet.", "r2SCAN": 0.031, "PBEsol": 0.012, "RPBE": 0.011}, {"member": "Co on a site of Pt", "note": "r²SCAN magnetised the whole cell, though the host isn't a magnet.", "r2SCAN": 0.143, "PBEsol": 0.046, "RPBE": 0.064}, {"member": "Ni on a site of Pt", "r2SCAN": 0.059, "PBEsol": 0.056, "RPBE": 0.049}, {"member": "Cu on a site of Pt", "r2SCAN": 0.051, "PBEsol": 0.033, "RPBE": 0.027}, {"member": "Zn on a site of Pt", "r2SCAN": 0.019, "PBEsol": -0.003, "RPBE": -0.003}, {"member": "Ga on a site of Pt", "r2SCAN": -0.001, "PBEsol": -0.026, "RPBE": -0.02}, {"member": "Ge on a site of Pt", "r2SCAN": -0.052, "PBEsol": -0.076, "RPBE": -0.068}, {"member": "As on a site of Pt", "note": "The lowest form found isn't the same at every site, so a lower one may have been missed at some.", "r2SCAN": -0.177, "PBEsol": -0.159, "RPBE": -0.159}, {"member": "Se on a site of Pt", "note": "The guest lies 0.45 Å off its site at the reference, and not every direction was tried at each site. ", "r2SCAN": -0.272, "PBEsol": -0.206, "RPBE": -0.219}, {"member": "Y on a site of Pt", "r2SCAN": -0.278, "PBEsol": -0.258, "RPBE": -0.244}, {"member": "Zr on a site of Pt", "r2SCAN": -0.154, "PBEsol": -0.157, "RPBE": -0.136}, {"member": "Nb on a site of Pt", "r2SCAN": -0.088, "PBEsol": -0.1, "RPBE": -0.081}, {"member": "Mo on a site of Pt", "r2SCAN": -0.06, "PBEsol": -0.068, "RPBE": -0.055}, {"member": "Ru on a site of Pt", "note": "In PBEsol the largest moments at the main sites are 0, 0, 0 and 0 μB, unlike r²SCAN's, so its energies are of another magnetic state. In RPBE the largest moments at the main sites are 0, 0.19, 0 and 0 μB, unlike r²SCAN's, so its energies are of another magnetic state.", "r2SCAN": -0.003, "PBEsol": 0.014, "RPBE": 0.017}, {"member": "Rh on a site of Pt", "note": "In PBEsol the largest moments at the main sites are 0, 0, 0 and 0 μB, unlike r²SCAN's, so its energies are of another magnetic state. In RPBE the largest moments at the main sites are 0, 0, 0 and 0 μB, unlike r²SCAN's, so its energies are of another magnetic state. r²SCAN magnetised the whole cell, though the host isn't a magnet.", "r2SCAN": 0.018, "PBEsol": 0.02, "RPBE": 0.019}, {"member": "Pd on a site of Pt", "r2SCAN": -0.008, "PBEsol": -0.008, "RPBE": -0.013}, {"member": "Ag on a site of Pt", "r2SCAN": -0.067, "PBEsol": -0.063, "RPBE": -0.069}, {"member": "Cd on a site of Pt", "r2SCAN": -0.11, "PBEsol": -0.111, "RPBE": -0.111}, {"member": "In on a site of Pt", "r2SCAN": -0.123, "PBEsol": -0.133, "RPBE": -0.122}, {"member": "Sn on a site of Pt", "r2SCAN": -0.137, "PBEsol": -0.153, "RPBE": -0.136}, {"member": "Sb on a site of Pt", "r2SCAN": -0.192, "PBEsol": -0.206, "RPBE": -0.188}, {"member": "Te on a site of Pt", "r2SCAN": -0.297, "PBEsol": -0.298, "RPBE": -0.273}, {"member": "La on a site of Pt", "r2SCAN": -0.519, "PBEsol": -0.448, "RPBE": -0.437}, {"member": "Hf on a site of Pt", "r2SCAN": -0.123, "PBEsol": -0.135, "RPBE": -0.116}, {"member": "Ta on a site of Pt", "r2SCAN": -0.077, "PBEsol": -0.094, "RPBE": -0.074}, {"member": "W on a site of Pt", "r2SCAN": -0.058, "PBEsol": -0.071, "RPBE": -0.055}, {"member": "Re on a site of Pt", "r2SCAN": -0.039, "PBEsol": -0.048, "RPBE": -0.037}, {"member": "Os on a site of Pt", "r2SCAN": 0.009, "PBEsol": -0.004, "RPBE": 0.004}, {"member": "Ir on a site of Pt", "r2SCAN": 0.037, "PBEsol": 0.025, "RPBE": 0.029}, {"member": "Au on a site of Pt", "r2SCAN": -0.072, "PBEsol": -0.065, "RPBE": -0.067}, {"member": "Pb on a site of Pt", "r2SCAN": -0.255, "PBEsol": -0.249, "RPBE": -0.238}, {"member": "Bi on a site of Pt", "r2SCAN": -0.344, "PBEsol": -0.338, "RPBE": -0.321}]}, {"quantity": "the segregation energy on the next site, 3.5 Å from the fault's middle, in eV", "methods_and_checks": [{"for": ["a vacancy of Pt"], "about": "Each energy is against a site far from the fault, and is negative where the fault binds the guest. r²SCAN relaxed a member in the DFT code, with plane waves and PAW, and any other functional is a single point on that structure, scaled to its own volume but for HSE06 and TASK. These segregation energies haven't been checked against measurements."}, {"for": ["Li on a site of Pt", "Be on a site of Pt", "Mg on a site of Pt", "Al on a site of Pt", "Si on a site of Pt", "P on a site of Pt", "S on a site of Pt", "Ca on a site of Pt", "Sc on a site of Pt", "Ti on a site of Pt", "V on a site of Pt", "Cr on a site of Pt", "Mn on a site of Pt", "Fe on a site of Pt", "Co on a site of Pt", "Ni on a site of Pt", "Cu on a site of Pt", "Zn on a site of Pt", "Ga on a site of Pt", "Ge on a site of Pt", "As on a site of Pt", "Se on a site of Pt", "Y on a site of Pt", "Zr on a site of Pt", "Nb on a site of Pt", "Mo on a site of Pt", "Ru on a site of Pt", "Rh on a site of Pt", "Pd on a site of Pt", "Ag on a site of Pt", "Cd on a site of Pt", "In on a site of Pt", "Sn on a site of Pt", "Sb on a site of Pt", "Te on a site of Pt", "La on a site of Pt", "Hf on a site of Pt", "Ta on a site of Pt", "W on a site of Pt", "Re on a site of Pt", "Os on a site of Pt", "Ir on a site of Pt", "Au on a site of Pt", "Pb on a site of Pt", "Bi on a site of Pt"], "about": "Each energy is against a site far from the fault, and is negative where the fault binds the guest. r²SCAN relaxed a member in the DFT code, with plane waves and PAW, and any other functional is a single point on that structure, scaled to its own volume but for HSE06 and TASK. No segregation energy has been checked directly. The changes that they imply in an intrinsic fault's energy missed their check against four measured alloys of Cu and Ag, with 5 to 10% of solute: all fell, as measured, but the median error was 75% (8 mJ/m²), and the three of Cu fell too far."}], "members": [{"member": "a vacancy of Pt", "r2SCAN": -0.026, "PBEsol": -0.027, "RPBE": -0.026}, {"member": "Li on a site of Pt", "r2SCAN": -0.046, "PBEsol": -0.046, "RPBE": -0.043}, {"member": "Be on a site of Pt", "note": "The lowest form found isn't the same at every site, so a lower one may have been missed at some.", "r2SCAN": -0.011, "PBEsol": -0.013, "RPBE": -0.014}, {"member": "Mg on a site of Pt", "r2SCAN": -0.073, "PBEsol": -0.072, "RPBE": -0.066}, {"member": "Al on a site of Pt", "r2SCAN": -0.034, "PBEsol": -0.041, "RPBE": -0.033}, {"member": "Si on a site of Pt", "note": "The lowest form found isn't the same at every site, so a lower one may have been missed at some.", "r2SCAN": -0.009, "PBEsol": -0.021, "RPBE": -0.018}, {"member": "P on a site of Pt", "note": "The guest lies 0.67 Å off its site at the reference, and not every direction was tried at each site. ", "r2SCAN": -0.163, "PBEsol": -0.147, "RPBE": -0.146}, {"member": "S on a site of Pt", "note": "The guest lies 0.76 Å off its site at the reference, and not every direction was tried at each site. "}, {"member": "Ca on a site of Pt", "r2SCAN": -0.19}, {"member": "Sc on a site of Pt", "r2SCAN": -0.12, "PBEsol": -0.114, "RPBE": -0.107}, {"member": "Ti on a site of Pt", "r2SCAN": -0.058, "PBEsol": -0.062, "RPBE": -0.056}, {"member": "V on a site of Pt", "note": "In PBEsol the largest moments at the main sites are 0, 0, 0 and 0 μB, unlike r²SCAN's, so its energies are of another magnetic state. In RPBE the largest moments at the main sites are 0, 0, 0 and 0 μB, unlike r²SCAN's, so its energies are of another magnetic state.", "r2SCAN": -0.012, "PBEsol": -0.019, "RPBE": -0.016}, {"member": "Cr on a site of Pt", "r2SCAN": -0.034, "PBEsol": -0.022, "RPBE": -0.027}, {"member": "Mn on a site of Pt", "r2SCAN": -0.054, "PBEsol": -0.037, "RPBE": -0.042}, {"member": "Fe on a site of Pt", "note": "r²SCAN magnetised the whole cell, though the host isn't a magnet.", "r2SCAN": -0.033, "PBEsol": -0.026, "RPBE": -0.028}, {"member": "Co on a site of Pt", "note": "r²SCAN magnetised the whole cell, though the host isn't a magnet.", "r2SCAN": -0.024, "PBEsol": -0.01, "RPBE": -0.014}, {"member": "Ni on a site of Pt", "r2SCAN": -0.036, "PBEsol": -0.007, "RPBE": -0.012}, {"member": "Cu on a site of Pt", "r2SCAN": -0.024, "PBEsol": -0.022, "RPBE": -0.022}, {"member": "Zn on a site of Pt", "r2SCAN": -0.04, "PBEsol": -0.04, "RPBE": -0.038}, {"member": "Ga on a site of Pt", "r2SCAN": -0.033, "PBEsol": -0.039, "RPBE": -0.034}, {"member": "Ge on a site of Pt", "r2SCAN": -0.038, "PBEsol": -0.049, "RPBE": -0.044}, {"member": "As on a site of Pt", "note": "The lowest form found isn't the same at every site, so a lower one may have been missed at some.", "r2SCAN": -0.125, "PBEsol": -0.103, "RPBE": -0.11}, {"member": "Se on a site of Pt", "note": "The guest lies 0.45 Å off its site at the reference, and not every direction was tried at each site. ", "PBEsol": -0.122, "RPBE": -0.119}, {"member": "Y on a site of Pt", "r2SCAN": -0.225, "PBEsol": -0.197, "RPBE": -0.191}, {"member": "Zr on a site of Pt", "r2SCAN": -0.147, "PBEsol": -0.14, "RPBE": -0.127}, {"member": "Nb on a site of Pt", "r2SCAN": -0.081, "PBEsol": -0.084, "RPBE": -0.074}, {"member": "Mo on a site of Pt", "r2SCAN": -0.027, "PBEsol": -0.035, "RPBE": -0.03}, {"member": "Ru on a site of Pt", "note": "In PBEsol the largest moments at the main sites are 0, 0, 0 and 0 μB, unlike r²SCAN's, so its energies are of another magnetic state. In RPBE the largest moments at the main sites are 0, 0.19, 0 and 0 μB, unlike r²SCAN's, so its energies are of another magnetic state.", "r2SCAN": -0.012, "PBEsol": 0.005, "RPBE": 0.006}, {"member": "Rh on a site of Pt", "note": "In PBEsol the largest moments at the main sites are 0, 0, 0 and 0 μB, unlike r²SCAN's, so its energies are of another magnetic state. In RPBE the largest moments at the main sites are 0, 0, 0 and 0 μB, unlike r²SCAN's, so its energies are of another magnetic state. r²SCAN magnetised the whole cell, though the host isn't a magnet.", "r2SCAN": -0.01, "PBEsol": 0.002, "RPBE": 0.001}, {"member": "Pd on a site of Pt", "r2SCAN": -0.017, "PBEsol": -0.012, "RPBE": -0.014}, {"member": "Ag on a site of Pt", "r2SCAN": -0.06, "PBEsol": -0.048, "RPBE": -0.05}, {"member": "Cd on a site of Pt", "r2SCAN": -0.089, "PBEsol": -0.078, "RPBE": -0.077}, {"member": "In on a site of Pt", "r2SCAN": -0.091, "PBEsol": -0.086, "RPBE": -0.08}, {"member": "Sn on a site of Pt", "r2SCAN": -0.084, "PBEsol": -0.086, "RPBE": -0.077}, {"member": "Sb on a site of Pt", "r2SCAN": -0.094, "PBEsol": -0.101, "RPBE": -0.093}, {"member": "Te on a site of Pt", "r2SCAN": -0.147, "PBEsol": -0.149, "RPBE": -0.138}, {"member": "La on a site of Pt", "r2SCAN": -0.363, "PBEsol": -0.291, "RPBE": -0.297}, {"member": "Hf on a site of Pt", "PBEsol": -0.127, "RPBE": -0.116}, {"member": "Ta on a site of Pt", "r2SCAN": -0.079, "PBEsol": -0.084, "RPBE": -0.073}, {"member": "W on a site of Pt", "r2SCAN": -0.033, "PBEsol": -0.041, "RPBE": -0.034}, {"member": "Re on a site of Pt", "r2SCAN": 0.005, "PBEsol": -0.007, "RPBE": -0.003}, {"member": "Os on a site of Pt", "r2SCAN": 0.018, "PBEsol": 0.009, "RPBE": 0.011}, {"member": "Ir on a site of Pt", "r2SCAN": 0.014, "PBEsol": 0.01, "RPBE": 0.01}, {"member": "Au on a site of Pt", "r2SCAN": -0.038, "PBEsol": -0.03, "RPBE": -0.032}, {"member": "Pb on a site of Pt", "r2SCAN": -0.127, "PBEsol": -0.117, "RPBE": -0.113}, {"member": "Bi on a site of Pt", "r2SCAN": -0.174, "PBEsol": -0.162, "RPBE": -0.16}]}]}